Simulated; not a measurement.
{"formula": "UReB3", "space_group": "P6_3/mmc", "property": "electric field gradients and quadrupole couplings", "method": {"name": "r²SCAN", "program": "dft", "known_error": "In our tests on 74 crystals, none a known magnet or with a U, 83 quadrupole couplings lay typically 10% from the measured ones, but small ones can be far off, and in four salts with nearly degenerate d orbitals Fe's Mössbauer splittings were mostly 1.6 to 3 times too large."}, "notes": ["The gradients are for atoms at rest. Vzz is the tensor's principal value of largest size. A coupling is the size of eQVzz/h, for the isotope's tabulated quadrupole moment Q (Stone, IAEA, INDC(NDS)-0833, 2021). The gradients are calculated with harder PAW data than usual, which can change the gradients at elements other than Re by about a tenth.", "Spin–orbit coupling is left out, which can move the gradients at and beside U and Re. In our tests it moved some heavy elements' by next to nothing, and Bi's in Bi₂Se₃ by over half.", "The gradients are those of the magnetic state, whose order, uneven filling of the orbitals or slight distortion can give a site a gradient or an asymmetry that the structure's symmetry forbids. Where it makes a site's atoms differ, the largest is given. An NQR line leaves out the hyperfine field of that order, which would split it.", "The remaining notes are on the crystal's structure and ground state.", "A partly filled 5f shell has several states in r²SCAN, and a calculation can end in one that is up to 0.1 eV per atom above the lowest, with another gap and another ranking of the magnetic orders. In our tests, r²SCAN's volumes for metals with moments on uranium ran from 4% too small to 7% too large.", "DFT can miss strong correlation in the 5f bands of uranium, so the real states at the Fermi level may be quite different."], "caution": "Some of these results are doubtful; see the notes after them.", "structure": {"cell": {"a": 5.068, "c": 5.099}, "sites": [["U", "2c", "1/3", "2/3", 0.25], ["Re", "2a", 0, 0, 0], ["B", "6h", 0.7801, 0.5602, 0.25]], "relaxed_in": "r²SCAN", "starting_structure": "a measured one from the Crystallography Open Database"}, "values": {"sites": {"U": {"Vzz_1e21_V_per_m2": null}, "Re": {"Vzz_1e21_V_per_m2": -8.84, "asymmetry": 0.04, "Vzz_axis": "along c (towards a neighbouring Re)", "isotope": "187Re", "quadrupole_coupling_size_MHz": 414, "highest_NQR_line_MHz": 124}, "B": {"Vzz_1e21_V_per_m2": 0.62, "asymmetry": 0.1, "isotope": "11B", "quadrupole_coupling_size_MHz": 0.605, "highest_NQR_line_MHz": 0.303}}}, "ground_state": {"method": "r²SCAN", "program": "dft", "energy_above_hull_meV_per_atom": 0, "magnetic_order": "antiferromagnetic", "kind_of_order_is_decided_in_this_method": false}, "notes_on_the_results": {"notes": ["In 10²¹ V/m², Vzz comes out as +18.6 (asymmetry 0.10) at U. That isn't given as a value, since the f shell may be partly filled, and this calculation can't be relied on for which of its orbitals are filled.", "Among the atoms of Re, Vzz lies along 2 different directions.", "By Löwdin's projections, Re's d orbitals hold 5.69 electrons, and dxy + dx²−y² − (dxz + dyz)/2 − dz² is +0.19, with z along the axis of Vzz. These counts move charge from anions to cations, so they compare only between sites with like neighbours, and to about 0.03 electron. A positive imbalance makes Vzz more positive, but uneven p orbitals, which aren't counted, often outweigh it.", "At B, a coarser mesh of k-points may change the gradient by up to a quarter, or by 0.04 × 10²¹ V/m² where it is small.", "The remaining notes are on the crystal's structure and ground state.", "The ground state's moments on uranium are the spins alone, without the orbital moments that spin–orbit coupling brings. The real moments on uranium, and their order, may be quite different, and in many such metals they vanish.", "The magnetic order is undecided, since the lowest states are too close to rank with confidence. DFT often gives a metal weak moments that the real one lacks, so this one's may not be real.", "Spin–orbit coupling takes the ground state's density of states at the Fermi level from 0.47 to 0.75 per eV per atom. So large a change may come from a sharp peak, and is then unreliable.", "Spin–orbit coupling takes the ground state's largest spin moment from 0.51 to 0.06 μB."]}, "run_times": {"this_property": ["r²SCAN single point with electric field gradients (20 atoms, 810 k-points, spin-polarised, 800 eV cutoff): 21 min on 32 vCPUs (AMD EPYC).", "r²SCAN single point with electric field gradients (20 atoms, 392 k-points, spin-polarised, 800 eV cutoff): 3.0 min on 16 vCPUs (AMD EPYC).", "r²SCAN single point (20 atoms, 500 k-points, spin-polarised): 3.6 min on 16 vCPUs (AMD EPYC).", "Together these used 13 vCPU-hours."]}}